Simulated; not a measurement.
{"formula": "Ta2Ru5SiB2", "space_group": "P4/mbm", "property": "Mössbauer parameters", "of": {"nucleus": "99Ru"}, "method": {"name": "r²SCAN", "program": "dft", "known_error": "In our tests its isomer shifts missed 11 measured ones by 0.06 mm/s on average, of a range of 1.9."}, "notes": ["The parameters are for atoms at rest. Velocities are for the γ ray of 89.4 keV. The coupling is eQVzz, for the excited level's tabulated quadrupole moment Q of +231 mb (Stone, IAEA, INDC(NDS)-0833, 2021). A site's number counts its element's sites in the structure's order.", "The isomer shift is against Ru metal, from the density at the nucleus by a straight line that is fitted to the measured shifts of 11 sites. Four of those are complex ions, which we calculated in salts of our own choice. We haven't compared this nucleus's calculated couplings with measured ones.", "Spin–orbit coupling is left out, which can move the gradients at and beside Ta. In our tests it moved some heavy elements' by next to nothing, and Bi's in Bi₂Se₃ by over half."], "values": {"sites": {"Ru1": {"isomer_shift_mm_per_s": -0.07, "quadrupole_coupling_mm_per_s": 0.5, "Vzz_1e21_V_per_m2": 6.42, "asymmetry": 0.07, "Vzz_axis": "along c"}, "Ru2": {"isomer_shift_mm_per_s": -0.25, "quadrupole_coupling_mm_per_s": -0.26, "Vzz_1e21_V_per_m2": -3.41, "asymmetry": 0.46, "Vzz_axis": "at right angles to c"}}, "mean_isomer_shift_mm_per_s": -0.21}, "structure": {"cell": {"a": 9.191, "c": 2.951}, "sites": [["Ta", "4g", 0.1766, 0.6766, 0], ["Ru", "2c", 0, 0.5, 0.5], ["Ru", "8j", 0.068, 0.2111, 0.5], ["Si", "2a", 0, 0, 0], ["B", "4g", 0.3751, 0.8751, 0]], "relaxed_in": "r²SCAN", "starting_structure": "a calculated one from the Alexandria database"}, "ground_state": {"method": "r²SCAN", "program": "dft", "energy_above_hull_meV_per_atom": 0, "magnetic_order": "none"}, "notes_on_the_results": {"notes": ["By Löwdin's projections, Ru1's d orbitals hold 7.23 electrons, and dxy + dx²−y² − (dxz + dyz)/2 − dz² is +0.09, with z along the axis of Vzz; Ru2's d orbitals hold 7.35 electrons, and dxy + dx²−y² − (dxz + dyz)/2 − dz² is −0.06, with z along the axis of Vzz. These counts move charge from anions to cations, so they compare only between sites with like neighbours, and to about 0.03 electron. A positive imbalance makes Vzz more positive, but uneven p orbitals, which aren't counted, often outweigh it."]}, "run_times": {"this_property": ["r²SCAN single point with electric field gradients, 2 runs (20 atoms): 14 s (352 k-points) and 15 s (750 k-points) on 16 vCPUs (AMD EPYC).", "r²SCAN single point (20 atoms, 352 k-points): 16 s on 16 vCPUs (AMD EPYC).", "Together these used 12 vCPU-minutes."]}}